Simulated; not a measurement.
{"formula": "C5H4O3N2", "space_group": "Cmc2_1", "property": "Bader charges", "method": {"name": "r²SCAN+rVV10, with Bader's analysis of the density", "program": "our DFT code", "known_error": "In our tests on over 100 crystals, our DFT code's and VASP's mean charges of an element differed by 0.01 e in the median, and by about 0.3 e at most, in perchlorates, where our DFT code's match a calculation with all the electrons."}, "notes": ["Sites are numbered by element in the order of the structure's list, and are given only where an element's atoms differ by 0.05 e or more.", "A Bader charge is not an oxidation state: in a salt it's usually smaller, and in an alloy it also counts how the atoms share the space.", "Our own script averages the atoms' charges, and gives any maximum of the density on a bond between two like atoms of a non-metal or metalloid to those atoms.", "The remaining notes are on the crystal's structure and ground state.", "In a crystal of molecules, the gap in r²SCAN+rVV10 was typically 35 to 45% narrower than by G₀W₀ in our tests."], "structure": {"cell": {"a": 5.944, "b": 6.685, "c": 12.71}, "sites": [["C", "4a", 0, 0.0682, 0], ["C", "4a", 0, 0.1122, 0.1864], ["C", "4a", 0, 0.3178, 0.1784], ["C", "4a", 0, 0.4073, 0.0742], ["C", "4a", 0, 0.432, 0.2747], ["H", "4a", 0, 0.039, 0.2627], ["H", "4a", 0, 0.1607, 0.6086], ["H", "4a", 0, 0.3248, 0.9156], ["H", "4a", 0, 0.3413, 0.3472], ["O", "4a", 0, 0.0408, 0.4234], ["O", "4a", 0, 0.3837, 0.7804], ["O", "4a", 0, 0.4127, 0.5537], ["N", "4a", 0, 0.0069, 0.6022], ["N", "4a", 0, 0.2718, 0.9924]], "relaxed_in": "r²SCAN+rVV10", "starting_structure": "a measured one from the Crystallography Open Database"}, "values": {"mean_charges_e": {"C": 0.99, "H": 0.35, "O": -1.22, "N": -1.34}, "charges_of_unlike_sites_e": {"C1": 2.0, "C2": 0.51, "C3": 0.0, "C4": 1.46, "C5": 0.96, "H1": 0.2, "H2": 0.55, "H3": 0.54, "H4": 0.12}, "mean_basin_volumes_Å3": {"C": 7.1, "H": 3.7, "O": 16.8, "N": 12.7}}, "ground_state": {"method": "r²SCAN+rVV10", "program": "our DFT code", "energy_above_hull_meV_per_atom": 159, "magnetic_order": "none"}, "notes_on_the_results": {"notes": ["The remaining notes are on the crystal's structure and ground state.", "Its volume ends 7% smaller than in the measured structure from which it began. The calculation leaves out thermal and zero-point expansion."]}, "run_times": {"this_property": ["Our DFT code, r²SCAN+rVV10 single point with Bader charges (28 atoms, 216 k-points): 16 s on 16 vCPUs (AMD EPYC)."]}}